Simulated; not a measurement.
{"material": "NaZnSb", "space_group": "P4/nmm (129)", "method": "Plane-wave PAW DFT in our DFT code, on a perfect, fully ordered crystal, which may really be disordered, or stable only at another pressure or temperature. The main method, r²SCAN, relaxed it at 0 K within its space group, and searched its primitive cell for a lower electronic or magnetic state. Its Fermi surface is in r²SCAN, PBEsol, LAK (the meta-GGA of Lebeda, Aschebrock and Kümmel), HSE06 and r²SCAN with spin–orbit coupling, all from that structure and any moments, with no further search. Spin–orbit coupling is left out unless it's named. The interpolated bands were cut into sheets at a row of energies, for a thermal mean at 295 K, and Chambers's formula was summed over the electrons' semiclassical orbits on them, without magnetic breakdown. Except in any section on phonons, the scattering isn't calculated. Every state is assumed to have either the same mean free path λ or the same relaxation time, whose size then cancels from the weak-field Hall coefficient. In PBEsol the sheets are the program's coarser ones, since the run with the usual ones failed. The Hall tensors for assumed scattering in PBEsol, at 295 K, and any bands' parts of them, come instead from further runs, in which our own code summed the weak-field limit of Chambers's formula over the sheets' triangles, with no orbits. Those sheets were cut at the usual accuracy.", "definitions": "The Hall tensor R is that of E = (R B) × J, and is negative for electrons. Its mean is a third of its trace. The Hall density is 1/|eR|, from that mean, and counts the carriers only for a single round pocket. ρλ is the resistivity times an equal path, and its mean is that of the mean conductivity. The Hall mobility is the size of the mean R over the mean resistivity, so in an anisotropic metal it mixes directions. It's left out where the anisotropy is extreme, or puts it above the mobility for every choice of axes. The ballistic conductance is per area of the named plane. x lies along a, y in the plane of a and b, and z at right angles to both.", "tests": "Our tests, as shares of a Hall tensor's largest component (or of 0.5e-10 m³/C, if that is more), for assumed scattering: in the main method, finer meshes and sheets moved about 4,000 metals' tensors at 0 K by a median 0.3%, about one in 100 by over 10%, and the worst by 56%. Our own sum over the triangles stands in for the orbits where the usual sheets failed, where ρλ differs over tenfold between directions, or where the tensors at 0 and 295 K lie very far apart. In PBEsol, VASP with BoltzTraP2 repeated 131 cells of up to 8 atoms within a median 2.5% for equal paths and 5% for equal times, though a tenth were over about 20% off, and the worst 73%. The finer settings moved the mean transverse magnetoresistance at 100 T nm by a median 0.3% of itself and up to 20%, where it's over 0.001%. HSE06's k-mesh is twice as coarse as the others', and neither it nor the phonons' meshes were tested.", "lab_check": "Our Hall coefficients missed their lab check, which was fixed beforehand for equal paths. In 15 nonmagnetic compounds at room temperature, two of them silicides and none an aluminide, the main method's differed from the measured ones by a median 59%, with one sign wrong, and 5 of 14 elements' signs were wrong too. For equal times the compounds' differed by 57%, with no sign wrong. With the phonons' own scattering they differed by 39%, with no sign wrong, in the 14 that gave a value. Most of the measurements are of films or were read off figures, and three doubtful ones were left out. Other studies of three of our worst misses, which we looked for only afterwards, differ from those used by up to tenfold and lie nearer to ours, so these figures may overstate our errors up to twofold.", "doubts": ["Some of these results are doubtful; see the notes after them."], "with_the_phonons'_scattering": "Its phonons weren't calculated, so its stability is unchecked too.", "Hall_coefficient_at_295_K_for_assumed_scattering_1e-10_m3_C": {"r²SCAN": {"equal_mean_free_paths": {"field along a": 319.0, "field along c": -47.7, "mean": 197.0}, "equal_relaxation_times": {"field along a": 154.0, "field along c": -145.0, "mean": 54.5}}, "PBEsol": {"equal_mean_free_paths": {"field along a": 150.0, "field along c": -9.29, "mean": 96.7}, "equal_relaxation_times": {"field along a": 75.4, "field along c": -41.4, "mean": 36.4}}, "LAK": {"equal_mean_free_paths": {"field along a": 443.0, "field along c": -84.2, "mean": 267.0}, "equal_relaxation_times": {"field along a": 217.0, "field along c": -204.0, "mean": 76.7}}, "r²SCAN with spin–orbit coupling": {"equal_mean_free_paths": {"field along a": 193.0, "field along c": -47.7, "mean": 113.0}, "equal_relaxation_times": {"field along a": 97.7, "field along c": -164.0, "mean": 10.3}}}, "no_result": {"HSE06": "It has a gap, or at least no Fermi surface that could be resolved at 0 K."}, "its_mean_for_equal_paths": {"sign": "All 4 methods with a value have it positive, though they share that assumption.", "range_across_methods_1e-10_m3_C": 170.0, "as_percent_of_their_mean_size": 100.0}, "from_that_mean": {"r²SCAN": {"sign": "as of holes", "Hall_density_1e22_per_cm3": 0.0317, "Hall_density_per_atom": 0.00769, "Hall_mobility_for_each_nm_of_path_cm2_V_s": 13.4}, "PBEsol": {"sign": "as of holes", "Hall_density_1e22_per_cm3": 0.0646, "Hall_density_per_atom": 0.0157, "Hall_mobility_for_each_nm_of_path_cm2_V_s": 11.3}, "LAK": {"sign": "as of holes", "Hall_density_1e22_per_cm3": 0.0234, "Hall_density_per_atom": 0.00567, "Hall_mobility_for_each_nm_of_path_cm2_V_s": 14.5}, "r²SCAN with spin–orbit coupling": {"sign": "as of holes", "Hall_density_1e22_per_cm3": 0.0554, "Hall_density_per_atom": 0.0134, "Hall_mobility_for_each_nm_of_path_cm2_V_s": 7.14}}, "by_band_in_r²SCAN_for_equal_paths": {"about": "The bands near the Fermi level, upwards in energy, but for those with next to no part. Two that a screw axis sticks together on a face of the zone count as one.", "bands": [{"percent_of_the_conductivity": 56.9, "part_of_the_mean_Hall_coefficient_1e-10_m3_C": 222.0}, {"percent_of_the_conductivity": 43.1, "part_of_the_mean_Hall_coefficient_1e-10_m3_C": -25.0}]}, "magnetoresistance": {"about": "The rise of the resistivity in a field, in % and to no finer than 0.001, for equal paths. It depends only on the field times the path. A mean is over fields and currents along x, y and z. These values have no lab check.", "transverse_mean": {"r²SCAN": {"100 T nm": 7.1, "1000 T nm": 160.0}, "PBEsol": {"100 T nm": 6.2, "1000 T nm": 140.0}, "LAK": {"100 T nm": 7.6, "1000 T nm": 170.0}, "r²SCAN with spin–orbit coupling": {"100 T nm": 6.3, "1000 T nm": 130.0}}, "longitudinal_mean": {"r²SCAN": {"100 T nm": 2.4, "1000 T nm": 14.0}, "PBEsol": {"100 T nm": 2.2, "1000 T nm": 16.0}, "LAK": {"100 T nm": 2.4, "1000 T nm": 13.0}, "r²SCAN with spin–orbit coupling": {"100 T nm": 2.4, "1000 T nm": 21.0}}, "in_r²SCAN_at_100_T_nm": {"field along x": {"current along x": 1.5, "current along y": 3.4, "current along z": 5.8}, "field along y": {"current along x": 3.4, "current along y": 1.5, "current along z": 5.8}, "field along z": {"current along x": 12.0, "current along y": 12.0, "current along z": 4.1}}}, "Fermi_surface": {"r²SCAN": {"rho_lambda_1e-16_ohm_m2": {"along a": 106.0, "along c": 640.0, "mean": 147.0}, "mean_speed_1e5_m_s": 4.71, "ballistic_conductance_1e15_S_m2": {"(001)": 0.0165, "(100)": 0.0579, "(110)": 0.0641, "(101)": 0.0524, "(111)": 0.0597}}, "PBEsol": {"rho_lambda_1e-16_ohm_m2": {"along a": 61.7, "along c": 381.0, "mean": 85.7}, "mean_speed_1e5_m_s": 5.37, "ballistic_conductance_1e15_S_m2": {"(001)": 0.0288, "(100)": 0.1, "(110)": 0.109, "(101)": 0.0908, "(111)": 0.101}}, "LAK": {"rho_lambda_1e-16_ohm_m2": {"along a": 132.0, "along c": 831.0, "mean": 184.0}, "mean_speed_1e5_m_s": 4.36, "ballistic_conductance_1e15_S_m2": {"(001)": 0.013, "(100)": 0.0464, "(110)": 0.0515, "(101)": 0.0419, "(111)": 0.0479}}, "r²SCAN with spin–orbit coupling": {"rho_lambda_1e-16_ohm_m2": {"along a": 115.0, "along c": 633.0, "mean": 158.0}, "mean_speed_1e5_m_s": 4.75, "ballistic_conductance_1e15_S_m2": {"(001)": 0.0159, "(100)": 0.0581, "(110)": 0.0572, "(101)": 0.0508, "(111)": 0.0536}}}, "at_0_K": {"Hall_coefficient_1e-10_m3_C": {"r²SCAN": {"equal_mean_free_paths": {"field along a": 319.0, "field along c": -43.4, "mean": 198.0}, "equal_relaxation_times": {"field along a": 163.0, "field along c": -148.0, "mean": 59.5}}, "PBEsol": {"equal_mean_free_paths": {"field along a": 147.0, "field along c": -8.66, "mean": 95.2}, "equal_relaxation_times": {"field along a": 78.3, "field along c": -42.9, "mean": 37.9}}, "LAK": {"equal_mean_free_paths": {"field along a": 453.0, "field along c": -75.4, "mean": 277.0}, "equal_relaxation_times": {"field along a": 236.0, "field along c": -219.0, "mean": 84.8}}, "HSE06": "It has a gap, or at least no Fermi surface that could be resolved at 0 K.", "r²SCAN with spin–orbit coupling": {"equal_mean_free_paths": {"field along a": 193.0, "field along c": 81.1, "mean": 156.0}, "equal_relaxation_times": {"field along a": 100.0, "field along c": -168.0, "mean": 10.6}}}, "largest_change_of_a_component_with_finer_meshes_and_sheets_in_r²SCAN": {"equal_mean_free_paths": {"1e-10_m3_C": 1.1, "percent_of_the_largest_component": 0.3}, "equal_relaxation_times": {"1e-10_m3_C": 0.31, "percent_of_the_largest_component": 0.2}}}, "copper_calculated_likewise": {"Hall_coefficient_at_295_K_1e-10_m3_C": {"with_the_phonons'_scattering": {"r²SCAN": -0.399, "PBEsol": -0.389, "RPBE": -0.477}, "equal_mean_free_paths": {"r²SCAN": -0.357, "PBEsol": -0.358, "LAK": -0.35, "HSE06": -0.375}, "equal_relaxation_times": {"r²SCAN": -0.452, "PBEsol": -0.453, "LAK": -0.444, "HSE06": -0.472}}, "transverse_magnetoresistance_at_100_T_nm_percent": {"r²SCAN": 0.027, "PBEsol": 0.027, "LAK": 0.027, "HSE06": 0.028}}, "structure_in_r²SCAN": {"conventional_cell": {"lengths_A": [4.4216, 4.4216, 7.4418], "angles_deg": [90.0, 90.0, 90.0]}, "primitive_vectors_A": [[4.4216, 0.0, 0.0], [0.0, 4.4216, 0.0], [0.0, 0.0, 7.4418]], "fractional_sites": [["Na", 0.5, 0.0, 0.3431], ["Na", 0.0, 0.5, 0.6569], ["Zn", 0.0, 0.0, 0.0], ["Zn", 0.5, 0.5, 0.0], ["Sb", 0.5, 0.0, 0.7779], ["Sb", 0.0, 0.5, 0.2221]]}, "notes_on_the_results": {"doubts": ["In LAK and r²SCAN with spin–orbit coupling its Fermi surface is small, so a slight shift of its bands or slight doping could change these values greatly.", "It has a gap, or nearly one, in HSE06, so it may be no metal. A hybrid's coarse mesh can open a false gap.", "In r²SCAN its ρλ differs 6-fold between directions, so a polycrystal's Hall coefficient can lie far from this mean."]}, "run_times": ["r²SCAN relaxation of the crystal, with a search for lower electronic states, in our DFT code (6 atoms): 57 s on 32 vCPUs (AMD EPYC 9755).", "r²SCAN Fermi sheets at 295 K, with their orbits in a magnetic field, in our DFT code (6 atoms): 168 s on 16 vCPUs (AMD EPYC).", "r²SCAN Fermi sheets at 0 K, with their orbits in a magnetic field, in our DFT code, 2 runs (6 atoms): 21 to 32 s each on 16 vCPUs (AMD EPYC, Intel Xeon).", "PBEsol Fermi sheets at 295 K, with their orbits in a magnetic field, in our DFT code, in which at least one calculation stopped for want of memory: 25 s on 16 vCPUs (Intel Xeon).", "PBEsol Fermi sheets at 295 K, with their orbits in a magnetic field, in our DFT code (6 atoms): 27 s on 16 vCPUs (AMD EPYC).", "PBEsol Fermi sheets at 0 K, with their orbits in a magnetic field, in our DFT code (6 atoms): 20 s on 16 vCPUs (Intel Xeon).", "LAK Fermi sheets at 295 K, with their orbits in a magnetic field, in our DFT code (6 atoms): 188 s on 16 vCPUs (Intel Xeon).", "LAK Fermi sheets at 0 K, with their orbits in a magnetic field, in our DFT code (6 atoms): 14 s on 16 vCPUs (AMD EPYC).", "HSE06 Fermi sheets at 295 K, with their orbits in a magnetic field, in our DFT code (6 atoms): 63 s on 16 vCPUs (Intel Xeon).", "HSE06 Fermi sheets at 0 K, with their orbits in a magnetic field, in our DFT code (6 atoms): 188 s on 16 vCPUs (Intel Xeon).", "r²SCAN with spin–orbit coupling Fermi sheets at 295 K, with their orbits in a magnetic field, in our DFT code (6 atoms): 116 s on 16 vCPUs (Intel Xeon).", "r²SCAN with spin–orbit coupling Fermi sheets at 0 K, with their orbits in a magnetic field, in our DFT code (6 atoms): 39 s on 16 vCPUs (Intel Xeon).", "PBEsol Fermi sheets at 295 K, for the sum over their triangles, in our DFT code (6 atoms): 192 s on 16 vCPUs (Intel Xeon)."]}